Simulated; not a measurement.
{"property": "core-level binding energies and their shifts (XPS)", "surface": "fluorinated wurtzite ZnO(10-10), with 11.9 F per nm²", "species": "MoF6 (molybdenum hexafluoride), after a reaction on the surface. It is split into F5MoO (with O from the slab, bonded to the surface's Zn) and F (bonded to the surface's Zn). Within the adsorbate 1 Mo–F bond opened. Within the slab 4 Zn–O bonds opened and 1 Zn–F and 1 Zn–O bonds formed.", "structure_from": "r²SCAN+rVV10 in our DFT code relaxed it, after a search with a learned potential. That search was for the whole adsorbate and met this product on the way, so other products may lie lower, and the barrier to it wasn't calculated. In that functional it lies at -1.88 eV from the clean slab and the free adsorbate.", "series": ["Core levels of the products of the adsorption of compounds of Mo on fluorinated wurtzite ZnO(10-10), with 11.9 F per nm², changing the ligands", "Core levels of the products of the adsorption of the compounds MF6 on fluorinated wurtzite ZnO(10-10), with 11.9 F per nm², changing the central atom M", "Core levels of the products of the adsorption of MoF6 on fluorinated crystalline oxides, changing the oxide", "Core levels of the products of the adsorption of MoF6 on wurtzite ZnO(10-10), changing how the surface is ended"], "slab": "The slab was cut from the bulk crystal, with 4 bilayers, of which the lowest 2 are held. Some of the top layer's O were each exchanged for two F, at places that were sought with the learned potential PET-MAD and ranked in r²SCAN+rVV10. That layer is an oxyfluoride, with about a quarter of the F below the surface. Its back has the same ending, which is held too. Here its cell has 38 F, 64 Zn, 48 O and Mo in all, on 1.34 nm², which makes 0.75 of the added species per nm². The clean face is metastable, as a rearranged form of a slab of 144 atoms lies about 1.6 eV lower in r²SCAN+rVV10.", "definition": "A binding energy is the energy that takes one electron out of that atom's core shell, with the other electrons relaxed and the nuclei held, as in the main line of an X-ray photoelectron spectrum (XPS). It counts from the clean face's vacuum level, with the substrate's own lines held where they are on the clean face, as spectra are aligned in practice. A measured spectrum counts from the sample's Fermi level, and so lies several eV lower, so it's the distances between the lines here, the substrate's included, that compare with one. A shift is this line less the other, so that a positive one is a higher binding energy. Its initial-state part is the change in the depth of the shell's Kohn–Sham level without a hole, and its final-state part is the rest, which is negative where the hole is better screened. Satellites, multiplets and vibrations are left out.", "method": "Plane-wave PAW DFT in VASP 6.6.1, in r²SCAN, HSE06 and PBEsol, all on that one structure, with a cutoff of 450 eV, real-space projectors, Gaussian smearing of 0.05 eV, the Γ point, and the Coulomb kernel cut off across the vacuum. The PAW files are F, Zn, O and Mo_sv. Each energy is the difference of two self-consistent total energies, with and without the hole (ΔSCF). The hole is spherical and has no spin, and the rest of the core is frozen. The runs have no spin. The electron leaves the slab. Our own classical correction turns the thin slab, with a hole in every cell, into a thick solid with one hole. It treats the hole as a charge in a layered dielectric (after Komsa and Pasquarello, Phys. Rev. Lett. 110, 095505, 2013), whose permittivity is the slab's own answer to a field in r²SCAN. With a hole the bands' fillings are held, with few or no empty bands, so VASP's warnings of too few bands and of their order are expected. The energy is minimised until a step gains under 3 meV, or for at most 16 steps (twice, if those still gain over 30), in PBEsol from the ground state's orbitals, and then in each other functional from the last one's. That aims at the state which grows out of the ground state, though where the hole pulls an empty level down, electrons can drift into it. Charges are Bader's, from critic2, and count the hole's own. They're only a rough guide to a shift, since a hole makes its atom's basin swell, and the border between two atoms of one element moves easily. So a species' gain of Bader electrons overstates what the hole draws from the slab, most of all where its atom is bonded to the surface. A bond here is a distance within about 0.4 Å of the sum of two covalent radii.", "scale": "", "known_errors": "Our lab check was on OH, water and small molecules on oxides, half of them on TiO₂. r²SCAN missed 14 measured shifts between two lines of one element in one sample by 0.30 eV on average, or 11% of their mean size (HSE06 by 0.31 eV and PBEsol by 0.29 eV), and by 1.1 at most, and had the right sign in 14 of the 14 of 0.2 eV or more. It missed 4 distances between lines of unlike elements by 0.34 eV on average, or 0.16% (HSE06 by 0.26 eV and PBEsol by 0.53 eV), and by 0.5 at most. That met our own marks. It had no case like this one, with such a species on this sort of substrate, so these values' errors may be larger. A transition metal's own line in a compound is less sure: r²SCAN missed 6 measured shifts of Ti, Cr, Fe and Co between gases by 0.45 eV on average, or 18% (HSE06 by 0.30 eV). The scale of Mo and Zn is set in a metallic crystal, and carries over to other materials less well. On such scales r²SCAN's binding energies of gases were off from measurements by -0.1 to +0.1 eV for Sn, -1.2 to -0.3 eV for Ti, -1.1 to -0.3 eV for Cr, +0.3 to +0.4 eV for Fe and +0.2 to +0.9 eV for Co (at most 0.3%), and no other element was tested. A distance between such a line and another element's has that error too, and shifts between like compounds should be surer. On the molecules by which we chose the PAW files, r²SCAN's shifts differed on average from those of all-electron PySCF, whose whole core relaxes, by 0.17 eV for Mo (3%; 4 molecules; 0.04 eV in the final-state part alone), 0.03 eV for F (3%; 8 molecules; 0.01 eV in the final-state part alone), 0.14 eV for Zn (6%; 3 molecules; 0.29 eV in the final-state part alone) and 0.03 eV for O (2%; 8 molecules; 0.05 eV in the final-state part alone). In tests on a few insulators and semiconductors, a line moved by 0.03 eV on average and 0.16 at most with the holes twice as far apart, at the same coverage (21 holes, in PBEsol); by 0.03 eV on average and 0.10 at most with a thicker slab (9 holes, in PBEsol); by 0.01 eV on average and 0.08 at most with a finer k-mesh (15 holes, in PBEsol); by 0.03 eV on average and 0.13 at most with a cutoff of 600 eV and exact projectors (9 holes, in r²SCAN). Between our thin slabs of one compound, the distance of the substrate's own lines from each other varies by up to about 0.4 eV (0.7 in SrTiO₃). No shift of a surface species from a free molecule was checked against measurements, and such a one also has the error of the face's vacuum level. The lines are for this coverage, and include the field of the species in the other cells. In three PBEsol tests outside metals, a quarter of the coverage moved a line by 0.14 to 0.37 eV, or 14 to 27% of the species' change to the vacuum level. A line also depends on its structure: bonds 0.02 Å shorter moved one molecule's Hf 4f by 0.22 eV.", "not_calculated": "The lines of 5 further sorts of atom in or beside the species.", "substrate": {"about": "Its own lines are of a hole on one atom near the clean slab's middle, which is only 6 Å under its outermost atoms, moved by their initial-state shifts to the mean of that element's atoms there.", "binding_energy_eV": {"Zn 2p3/2": {"r²SCAN": 1027.9, "HSE06": 1028.14, "PBEsol": 1027.7}, "O 1s": {"r²SCAN": 537.17, "HSE06": 537.24, "PBEsol": 537.19}}, "standard_deviation_of_those_atoms'_levels_in_r²SCAN_eV": {"Zn": 0.08, "O": 0.09}, "electronic_permittivity_in_the_slab's_middle_in_r²SCAN": 4.2, "change_of_the_vacuum_level_from_the_clean_face's_in_r²SCAN_eV": -0.09}, "lines": [{"line": "Mo 3d5/2", "atom": "Mo1", "which_is": "Mo in F5Mo, bonded to 5 F, and to O of the surface", "atoms_like_it_with_itself": 1, "bond_lengths_ang": {"F": [1.82, 1.83, 1.91, 1.98, 2.09], "surface O": [1.66]}, "height_over_the_clean_face's_outermost_heavy_atom_ang": 1.0, "binding_energy_eV": {"r²SCAN": null, "HSE06": null, "PBEsol": null}}, {"line": "F 1s", "atom": "F2", "which_is": "F, bonded to 2 Zn of the surface", "atoms_like_it_with_itself": 1, "bond_lengths_ang": {"surface Zn": [1.95, 2.0]}, "height_over_the_clean_face's_outermost_heavy_atom_ang": -2.1, "binding_energy_eV": {"r²SCAN": 691.9, "HSE06": 691.95, "PBEsol": 691.66}, "shifts": [{"from": "free MoF6's F bonded to Mo", "eV": {"r²SCAN": -1.25, "HSE06": -1.26, "PBEsol": -1.43}, "initial-state_part_in_r²SCAN_eV": -0.06, "final-state_part_in_r²SCAN_eV": -1.19}], "in_r²SCAN": {"bader_charge_without_and_with_the_hole_e": [-0.76, -0.05], "species'_gain_of_bader_electrons_with_the_hole": 0.22, "correction_for_the_hole's_images_already_included_eV": 2.53}}, {"line": "F 1s", "atom": "F3", "which_is": "F in F5Mo, bonded to Mo, and to Zn of the surface", "atoms_like_it_with_itself": 1, "bond_lengths_ang": {"Mo": [2.09], "surface Zn": [1.91]}, "height_over_the_clean_face's_outermost_heavy_atom_ang": 0.9, "binding_energy_eV": {"r²SCAN": 691.42, "HSE06": 691.51, "PBEsol": 691.26}, "shifts": [{"from": "free MoF6's F bonded to Mo", "eV": {"r²SCAN": -1.72, "HSE06": -1.7, "PBEsol": -1.84}, "initial-state_part_in_r²SCAN_eV": -1.15, "final-state_part_in_r²SCAN_eV": -0.57}], "in_r²SCAN": {"bader_charge_without_and_with_the_hole_e": [-0.72, 0.0], "species'_gain_of_bader_electrons_with_the_hole": 0.3, "correction_for_the_hole's_images_already_included_eV": 2.88}}, {"line": "F 1s", "atom": "F4", "which_is": "F in F5Mo, bonded to Mo, and to Zn of the surface", "atoms_like_it_with_itself": 1, "bond_lengths_ang": {"Mo": [1.98], "surface Zn": [2.13]}, "height_over_the_clean_face's_outermost_heavy_atom_ang": -0.6, "binding_energy_eV": {"r²SCAN": 691.94, "HSE06": 692.05, "PBEsol": 691.69}, "shifts": [{"from": "free MoF6's F bonded to Mo", "eV": {"r²SCAN": -1.21, "HSE06": -1.16, "PBEsol": -1.4}, "initial-state_part_in_r²SCAN_eV": -0.23, "final-state_part_in_r²SCAN_eV": -0.98}], "in_r²SCAN": {"bader_charge_without_and_with_the_hole_e": [-0.7, -0.01], "species'_gain_of_bader_electrons_with_the_hole": 0.2, "correction_for_the_hole's_images_already_included_eV": 2.74}}, {"line": "F 1s", "atom": "F5", "which_is": "F in F5Mo, bonded to Mo", "atoms_like_it_with_itself": 3, "bond_lengths_ang": {"Mo": [1.83]}, "height_over_the_clean_face's_outermost_heavy_atom_ang": 1.9, "doubt": "Its energy was slow to settle, probably as electrons drifted into a level that the hole pulls down. So every functional's value may include some or all of that transfer, and a measured line may be split, or lie higher. ", "binding_energy_eV": {"r²SCAN": 691.92, "HSE06": 692.13, "PBEsol": 691.8}, "shifts": [{"from": "free MoF6's F bonded to Mo", "eV": {"r²SCAN": -1.22, "HSE06": -1.08, "PBEsol": -1.3}, "initial-state_part_in_r²SCAN_eV": -0.01, "final-state_part_in_r²SCAN_eV": -1.21}], "in_r²SCAN": {"bader_charge_without_and_with_the_hole_e": [-0.54, 0.07], "species'_gain_of_bader_electrons_with_the_hole": 0.33, "range_of_the_like_atoms'_initial-state_shifts_from_this_one_eV": [-0.16, 0.13], "correction_for_the_hole's_images_already_included_eV": 2.93}}, {"line": "Zn 2p3/2", "atom": "Zn6", "which_is": "surface Zn bonded to 2 F and O, and to 2 F of the species", "atoms_like_it_with_itself": 1, "bond_lengths_ang": {"F": [1.94, 1.96], "O": [1.98], "species F": [1.95, 2.13]}, "height_over_the_clean_face's_outermost_heavy_atom_ang": -2.6, "binding_energy_eV": {"r²SCAN": 1028.89, "HSE06": 1029.2, "PBEsol": 1028.54}, "shifts": [{"from": "the substrate's own line", "eV": {"r²SCAN": 0.99, "HSE06": 1.07, "PBEsol": 0.84}, "initial-state_part_in_r²SCAN_eV": 0.25, "final-state_part_in_r²SCAN_eV": 0.74}], "in_r²SCAN": {"bader_charge_without_and_with_the_hole_e": [1.45, 2.06], "correction_for_the_hole's_images_already_included_eV": 2.48}}, {"line": "O 1s", "atom": "O7", "which_is": "surface O bonded to Mo of the species", "atoms_like_it_with_itself": 1, "bond_lengths_ang": {"species Mo": [1.66]}, "height_over_the_clean_face's_outermost_heavy_atom_ang": 1.0, "doubt": "Its energy was slow to settle, probably as electrons drifted into a level that the hole pulls down. So every functional's value may include some or all of that transfer, and a measured line may be split, or lie higher. ", "binding_energy_eV": {"r²SCAN": 538.53, "HSE06": 538.97, "PBEsol": 538.41}, "shifts": [{"from": "the substrate's own line", "eV": {"r²SCAN": 1.36, "HSE06": 1.73, "PBEsol": 1.22}, "initial-state_part_in_r²SCAN_eV": 1.11, "final-state_part_in_r²SCAN_eV": 0.25}], "in_r²SCAN": {"bader_charge_without_and_with_the_hole_e": [-0.68, -0.46], "correction_for_the_hole's_images_already_included_eV": 2.77}}, {"line": "F 1s", "atom": "F8", "which_is": "surface F bonded to 3 Zn", "atoms_like_it_with_itself": 1, "bond_lengths_ang": {"Zn": [1.93, 2.02, 2.18]}, "height_over_the_clean_face's_outermost_heavy_atom_ang": -1.3, "binding_energy_eV": {"r²SCAN": 691.41, "HSE06": 691.44, "PBEsol": 691.23}, "in_r²SCAN": {"bader_charge_without_and_with_the_hole_e": [-0.76, -0.04], "correction_for_the_hole's_images_already_included_eV": 2.59}}, {"line": "Zn 2p3/2", "atom": "Zn9", "which_is": "surface Zn bonded to 2 O and F, and to F of the species", "atoms_like_it_with_itself": 1, "bond_lengths_ang": {"O": [1.88, 2.0], "F": [2.01], "species F": [2.0]}, "height_over_the_clean_face's_outermost_heavy_atom_ang": -2.6, "binding_energy_eV": {"r²SCAN": 1028.53, "HSE06": 1028.79, "PBEsol": 1028.23}, "shifts": [{"from": "the substrate's own line", "eV": {"r²SCAN": 0.63, "HSE06": 0.66, "PBEsol": 0.53}, "initial-state_part_in_r²SCAN_eV": 0.15, "final-state_part_in_r²SCAN_eV": 0.48}], "in_r²SCAN": {"bader_charge_without_and_with_the_hole_e": [1.37, 1.97], "correction_for_the_hole's_images_already_included_eV": 2.48}}], "agreement_of_the_functionals": {"shifts_whose_sign_they_agree_on": 7, "shifts_whose_sign_they_disagree_on": 0, "their_mean_span": "0.24 eV, or 20% of the shifts' mean size"}, "clean_face's_top_atoms'_binding_energies_in_r²SCAN_eV": ["F bonded to 2 Zn, 0.0 Å deep: 690.70", "Zn bonded to 2 O and 2 F, 1.2 Å deep: 1028.17", "O bonded to 3 Zn, 1.8 Å deep: 536.53", "F bonded to 3 Zn, 1.9 Å deep: 691.98", "Zn bonded to 3 F and O, 1.4 Å deep: 1028.73", "Zn bonded to 3 O and F, 2.6 Å deep: 1027.94", "O bonded to 4 Zn, 2.6 Å deep: 536.99", "F bonded to 2 Zn, 0.6 Å deep: 691.15"], "structure": {"about": "In Å, with z along the outward normal. The atoms with lines are numbered, and the rest of the species and the slab's nearest atoms follow.", "cell_ang": [[12.903, 0.0, 0.0], [0.0, 10.392, 0.0], [0.0, 0.0, 26.0]], "atoms": ["Mo1 0.00 0.00 0.00", "F2 0.39 -1.49 -3.12", "F3 -0.01 2.09 -0.08", "F4 -1.08 0.20 -1.65", "F5 -1.57 0.27 0.89", "Zn6 -1.25 -0.57 -3.63", "O7 0.01 -1.66 -0.02", "F8 -1.19 2.88 -2.29", "Zn9 1.89 -0.25 -3.60", "F 1.10 0.27 1.42", "F 1.43 0.22 -1.24", "O 2.12 1.62 -3.60", "Zn 0.59 3.29 -1.44", "Zn -3.01 2.27 -2.52", "F -2.96 -1.25 -3.00", "F -1.77 1.27 -4.05", "O -1.26 -1.00 -5.56", "O 1.93 -0.94 -5.47", "F 3.60 -1.08 -2.93", "Zn -1.13 4.62 -3.60", "Zn 0.59 -3.49 -2.19", "F -3.00 4.39 -2.95", "O 0.46 4.87 -2.54", "F -1.28 -3.35 -1.60", "O 2.13 -3.57 -3.65", "F 2.42 2.97 -1.04", "F 2.11 -3.12 -1.06", "Zn 1.97 2.20 -5.43", "Zn 3.53 2.15 -2.40", "Zn 1.95 -2.91 -5.45", "F -1.55 -3.79 -4.02", "Zn -1.29 -2.93 -5.78", "Zn 0.37 -0.36 -6.49", "Zn 3.49 -0.33 -6.47", "Zn -2.92 -0.33 -6.46"]}, "run_times": ["the ground state of a slab in VASP, in PBEsol and then r²SCAN and then HSE06, with its answer to a field (151 atoms): 6,350 s on 16 vCPUs (AMD EPYC).", "a core hole of a slab in VASP, in PBEsol and then r²SCAN and then HSE06, 9 runs (151 atoms): 2,488 to 5,831 s each on 16 vCPUs (AMD EPYC, Intel Xeon).", "a core hole of a slab in VASP, in r²SCAN and then HSE06 (151 atoms): 5,791 s on 16 vCPUs (Intel Xeon)."]}